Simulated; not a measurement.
{"formula": "RbNaSnO3", "space_group": "C2/c", "property": "electric field gradients and quadrupole couplings", "method": {"name": "r²SCAN", "program": "dft", "known_error": "In our tests on 74 crystals, 83 quadrupole couplings of various elements lay typically 10% from the measured ones, and within 25% four times in five, though small ones can be far off."}, "notes": ["The gradients are for atoms at rest. Vzz is the tensor's principal value of largest size. A coupling is the size of eQVzz/h, for the isotope's tabulated quadrupole moment Q (Stone, IAEA, INDC(NDS)-0833, 2021). A site's number counts its element's sites in the structure's order.", "Spin–orbit coupling is left out, which can move the gradients at and beside Sn. In our tests it moved some heavy elements' by next to nothing, and Bi's in Bi₂Se₃ by over half.", "The remaining notes are on the crystal's structure and ground state.", "The gap in r²SCAN is typically 20 to 30% too narrow, by our tests."], "caution": "Some of these results are doubtful; see the notes after them.", "structure": {"cell": {"a": 5.954, "b": 11.531, "c": 5.732, "beta": 97.31}, "sites": [["Rb", "4e", 0, 0.2361, 0.25], ["Na", "4e", 0, 0.9215, 0.25], ["Sn", "4e", 0, 0.5571, 0.25], ["O", "4e", 0, 0.7246, 0.25], ["O", "8f", 0.2204, 0.4751, 0.4971]], "relaxed_in": "r²SCAN", "starting_structure": "a calculated one, made by putting other elements into a structure from the Materials Project or the Crystallography Open Database and relaxing it with the learned potential PET-OMat"}, "values": {"sites": {"Rb": {"Vzz_1e21_V_per_m2": 8.19, "asymmetry": 0.18, "isotope": "87Rb", "quadrupole_coupling_size_MHz": 26.4, "highest_NQR_line_MHz": 13.3}, "Na": {"Vzz_1e21_V_per_m2": 0.54, "asymmetry": 0.12, "Vzz_axis": "at 90° to its shortest bond (to O)", "isotope": "23Na", "quadrupole_coupling_size_MHz": 1.35, "highest_NQR_line_MHz": 0.677}, "Sn": {"Vzz_1e21_V_per_m2": -9.72, "asymmetry": 0.71}, "O1": {"Vzz_1e21_V_per_m2": 10.2, "asymmetry": 0.21, "isotope": "17O", "quadrupole_coupling_size_MHz": 6.34, "highest_NQR_line_MHz": 1.88}, "O2": {"Vzz_1e21_V_per_m2": 6.08, "asymmetry": 0.83, "isotope": "17O", "quadrupole_coupling_size_MHz": 3.77, "highest_NQR_line_MHz": 1.02}}}, "ground_state": {"method": "r²SCAN", "program": "dft", "energy_above_hull_meV_per_atom": 37, "magnetic_order": "none"}, "notes_on_the_results": {"notes": ["Where the asymmetry is near 1, Vzz's sign and axis say little."]}, "run_times": {"this_property": ["r²SCAN single point with electric field gradients (12 atoms, 200 k-points): 25 s on 4 vCPUs (Intel Xeon)."]}}